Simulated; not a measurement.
{"formula": "YNiGa5", "space_group": "P4/mmm", "property": "plasma frequency and Fermi velocity", "method": {"name": "r²SCAN", "program": "The DFT code and BoltzTraP2 26.3.1", "known_error": "In our tests on 28 metals, its plasma frequencies missed the measured ones by 13% in the median and were mostly too high, most of all in the magnets Fe and FeSn, at 1.7 and 2.6 times the measured."}, "notes": ["BoltzTraP2 interpolated the bands from 405 irreducible k-points. The sums over the Fermi surface are at 300 K, without spin–orbit coupling. The plasma frequency is Drude's, unscreened. All electrons are taken to have one mean free path λ, which isn't calculated. Correlations that make electrons heavier are left out."], "structure": {"cell": {"a": 4.224, "c": 6.738}, "sites": [["Y", "1a", 0, 0, 0], ["Ni", "1b", 0, 0, 0.5], ["Ga", "1c", 0.5, 0.5, 0], ["Ga", "4i", 0, 0.5, 0.3088]], "relaxed_in": "r²SCAN", "starting_structure": "a calculated one from the Open Quantum Materials Database"}, "values": {"plasma_frequency_eV": 5.78, "rms_fermi_velocity_1e5_m_per_s": 7.79, "resistivity_times_mean_free_path_1e-16_ohm_m2": 12.1, "lowest_plasma_frequency_eV": 4.46, "highest_plasma_frequency_eV": 6.34, "resistivity_times_mean_free_path_along_best_axis_1e-16_ohm_m2": 10.3, "resistivity_times_mean_free_path_along_worst_axis_1e-16_ohm_m2": 18.5}, "ground_state": {"method": "r²SCAN", "program": "dft", "energy_above_hull_meV_per_atom": 23, "magnetic_order": "none"}, "notes_on_the_results": {"notes": ["The plasma frequency is 6.34 eV in the ab plane and 4.46 along c, with a root mean square of 5.78. On their own k-mesh, these sums have 0.36 states per eV and atom at the Fermi level.", "The resistivity times λ is 10.3 × 10⁻¹⁶ Ω m² in the ab plane and 18.5 along c, with a harmonic mean of 12.1."]}, "run_times": {"this_property": ["r²SCAN single point with band energies, 2 runs (7 atoms, 384 k-points): 12 s (bands at 75 k-points) and 13 s (bands at 168 k-points) on 4 vCPUs (AMD EPYC).", "r²SCAN single point with band energies, 3 runs (7 atoms, 384 k-points): from 6 s (bands at 405 k-points) to 9 s (bands at 320 k-points) on 16 vCPUs (AMD EPYC), summing to 23 s.", "BoltzTraP2, band interpolation and Boltzmann transport, 3 runs (7 atoms, 4 bands): from 11 s (75 irreducible k-points) to 12 s (405 irreducible k-points) on 4 vCPUs (AMD EPYC), summing to 34 s.", "Together these used 10 vCPU-minutes."]}}